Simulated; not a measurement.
{"formula": "Ba3SrY2Sb2O12", "space_group": "R3", "property": "orbital make-up of the electronic states", "method": {"name": "r²SCAN, with Löwdin's projections of the states", "program": "our DFT code", "known_error": "In our tests on 61 crystals, our DFT code and VASP agreed within 0.05 eV on a centre and 1 point on a share nine times in ten, but another choice of orbitals often changes a share by 10 to 60% of itself, and typically moves a centre by 0.1 eV, or by 0.3 for an early metal's d and 0.7 for a metal's p."}, "notes": ["Our DFT code projects the states on free atoms' orbitals, made orthogonal by Löwdin's method, and our own script averages over energy, so counts and shares are approximate.", "A shell's centre is the mean energy of the middle 80% of its filled states, over all its element's atoms, and its marks are the means around their 10% and 90% points. Its count includes its share of the bonds, so a formally empty shell has one too.", "What a shell has below the lowest energy that is counted, as in the 2s bands of N, O and F, is left out, so its count can be short.", "Energies are from the valence-band top, and states are counted down to −12 eV, or −17 for Ba 5p and Sb 5s. A shell may have gaps between its marks, so its centre is a mean and needn't be a level. Weight in a distant band can pull a mark far out, and the centre too.", "The shares of the highest filled and the lowest empty state are means over any states that are degenerate with them. Those within 0.3 eV can differ, since a flatter band nearby can outweigh that state.", "The rest of the states lies in shells that aren't named, such as most elements' outer s, or in no orbital, as between the atoms. At the lowest empty state it is so large that the named shells are a poor description. Most metals' empty p shells aren't projected on, so their neighbours' counts and shares take in part of that weight.", "The empty d shells of Ba and Sr are projected on for the shares, and not for the counts.", "The d shells of Ba, Sr and Y are wide enough to take in part of the neighbours' states, so their weight in the filled states can be too high.", "These states are calculated without spin–orbit coupling, which would split Ba 5p and Sb 5p.", "The remaining notes are on the crystal's structure and ground state.", "The gap in r²SCAN is typically 20 to 30% too narrow, by our tests."], "structure": {"cell": {"a": 5.944, "c": 28.988}, "sites": [["Ba", "3a", 0, 0, 0], ["Ba", "3a", 0, 0, 0.2497], ["Ba", "3a", 0, 0, 0.4997], ["Sr", "3a", 0, 0, 0.7484], ["Y", "3a", 0, 0, 0.3754], ["Y", "3a", 0, 0, 0.874], ["Sb", "3a", 0, 0, 0.1241], ["Sb", "3a", 0, 0, 0.6252], ["O", "9b", 0.0187, 0.5349, 0.2522], ["O", "9b", 0.0213, 0.5629, 0.7515], ["O", "9b", 0.1404, 0.3517, 0.8301], ["O", "9b", 0.1499, 0.3545, 0.3319]], "relaxed_in": "r²SCAN", "starting_structure": "a calculated one from the Materials Project"}, "values": {"filled_shells": {"Ba 5p": {"electrons_per_atom": 5.9, "centre_eV": -10.46, "lower_mark_eV": -10.7, "upper_mark_eV": -9.6}, "Y 4d": {"electrons_per_atom": 1.4, "centre_eV": -2.35, "lower_mark_eV": -6.1, "upper_mark_eV": -1.1}, "Sb 5s": {"electrons_per_atom": 0.7, "centre_eV": -7.16, "lower_mark_eV": -7.4, "upper_mark_eV": -7.0}, "Sb 5p": {"electrons_per_atom": 1.1, "centre_eV": -3.96, "lower_mark_eV": -4.3, "upper_mark_eV": -3.4}, "O 2p": {"electrons_per_atom": 5.1, "centre_eV": -1.61, "lower_mark_eV": -4.3, "upper_mark_eV": -0.4}}, "shares_within_0.3_eV_of_the_valence_band_top_percent": {"O 2p": 96, "Ba 5d": 2, "Sr 4d": 1, "the rest": 2}, "shares_within_0.3_eV_of_the_conduction_band_bottom_percent": {"Sb 5s": 29, "O 2p": 23, "Y 4d": 11, "Ba 5d": 1, "the rest": 36}, "shares_of_the_highest_filled_state_percent": {"O 2p": 96, "Ba 5d": 2, "Sr 4d": 1, "the rest": 1}, "shares_of_the_lowest_empty_state_percent": {"Sb 5s": 21, "O 2p": 19, "the rest": 59}}, "ground_state": {"method": "r²SCAN", "program": "our DFT code", "energy_above_hull_meV_per_atom": 9, "magnetic_order": "none"}, "notes_on_the_results": {"notes": ["The highest energy at which Ba 5p holds most of the states is −10.20 eV, and the next band begins 2.65 eV above that.", "The remaining notes are on the crystal's structure and ground state.", "The crystal's relaxation began in space group P1 with 20 atoms in the primitive cell, and ended within 0.03 Å of the higher symmetry of space group R3."]}, "run_times": {"this_property": ["Our DFT code, r²SCAN single point with density of states, 2 runs (20 atoms, 75 k-points, 726-point k-mesh for the density of states): 1.9 to 2.6 min each on 16 vCPUs (AMD EPYC).", "Of these, the runs added for the analysis of the shells (methods run: r²SCAN) used 30 vCPU-minutes.", "Of these, the runs added for the analysis of the band edges (methods run: r²SCAN) used 41 vCPU-minutes.", "A calculation may also rest on runs that weren't added for it."]}}